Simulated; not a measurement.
{"formula": "Co2VTe6", "space_group": "C2/m", "property": "band gap", "method": {"name": "HSE06, without phonons or spin–orbit coupling", "program": "dft", "known_error": "In our tests HSE06 left no gap in two magnets that are measured to have one of about 1 eV or more."}, "notes": ["The calculation keeps the crystal's symmetry, so it could miss a gap that needs orbitals or charges to order, or atoms to pair.", "The remaining notes are on the crystal's structure and ground state.", "r²SCAN+rVV10 can give a metal moments that are too large, or that the real one lacks, and can choose the wrong order."], "caution": "The crystal's structure or ground state is in some doubt; see the notes after the results.", "values": {"band_gap_eV": 0.0}, "structure": {"cell": {"a": 13.098, "b": 3.672, "c": 10.397, "beta": 118.87}, "sites": [["Co", "4i", 0.3435, 0, 0.6812], ["V", "2a", 0, 0, 0], ["Te", "4i", 0.0048, 0, 0.2606], ["Te", "4i", 0.3099, 0, 0.4179], ["Te", "4i", 0.3286, 0, 0.9156]], "relaxed_in": "r²SCAN+rVV10", "starting_structure": "a calculated one from the Alexandria database"}, "ground_state": {"method": "r²SCAN+rVV10", "program": "dft", "energy_above_hull_meV_per_atom": 82, "band_gap_eV": 0.0, "band_gap_with_spin_orbit_eV": 0.0, "magnetic_order": "antiferromagnetic"}, "notes_on_the_results": {"notes": ["The remaining notes are on the crystal's structure and ground state.", "In its magnetic order, a distortion strains the crystal by up to 1.2% and shifts atoms by up to 0.05 Å, which is averaged out in the structure that is given."]}, "run_times": {"this_property": ["HSE06 single point with band energies, 2 runs (18 atoms, 48 k-points, bands at 14 k-points, spin-polarised): 2.0 to 2.8 min each on 32 vCPUs (AMD EPYC).", "PBEsol+U single point, 6 runs (18 atoms, 6 k-points, spin-polarised): 12 to 23 s each on 4 vCPUs (AMD EPYC), summing to 1.9 min.", "PBEsol+U search for the lowest filling of the orbitals (18 atoms, 6 k-points, spin-polarised, light settings): 3.6 min on 4 vCPUs (AMD EPYC).", "Together these used 2.9 vCPU-hours."]}}